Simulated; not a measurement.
{"formula": "K2Si2O5", "space_group": "Cc", "property": "relaxed structure and ground state", "method": {"name": "vdW-DF-cx", "program": "VASP 6.6.1", "in_general": "The crystal is relaxed with density functional theory in VASP, a plane-wave PAW code, using vdW-DF-cx, a nonlocal van der Waals functional, with spin. DFT starts from a learned potential's guess (PET-MAD or PET-OMat) where that lies near the starting structure, and from the starting structure too where the guess goes far. A few collinear magnetic orders are tried wherever a moment survives, and the relaxation keeps the starting symmetry unless such an order lowers it. All this is at 0 K, for perfectly ordered crystals, without zero-point energy, spin–orbit coupling or a Hubbard U. VASP gives the energies, forces and stresses, and our own optimiser moves the atoms and the cell, with the stress corrected for the finite cutoff."}, "structure": {"cell": {"a": 16.304, "b": 11.302, "c": 9.938, "beta": 115.75}, "sites": [["K", "4a", 0, 0.0135, 0], ["K", "4a", 0.0144, 0.2411, 0.7651], ["K", "4a", 0.0527, 0.4794, 0.9561], ["K", "4a", 0.154, 0.2264, 0.6064], ["K", "4a", 0.3, 0.2347, 0.0051], ["K", "4a", 0.3565, 0.2419, 0.4152], ["Si", "4a", 0.1004, 0.2693, 0.2203], ["Si", "4a", 0.1934, 0.0225, 0.3612], ["Si", "4a", 0.2163, 0.4861, 0.8082], ["Si", "4a", 0.3213, 0.0184, 0.7055], ["Si", "4a", 0.3383, 0.4826, 0.6496], ["Si", "4a", 0.4399, 0.2511, 0.8064], ["O", "4a", 0.0364, 0.3019, 0.3087], ["O", "4a", 0.0417, 0.2416, 0.0492], ["O", "4a", 0.1115, 0.062, 0.7677], ["O", "4a", 0.1526, 0.3868, 0.8244], ["O", "4a", 0.1666, 0.3857, 0.2442], ["O", "4a", 0.1738, 0.1668, 0.3268], ["O", "4a", 0.2267, 0.0115, 0.5453], ["O", "4a", 0.2507, 0.4374, 0.6814], ["O", "4a", 0.2865, 0.0109, 0.84], ["O", "4a", 0.3068, 0.4824, 0.4661], ["O", "4a", 0.3563, 0.1575, 0.7073], ["O", "4a", 0.3766, 0.3949, 0.2275], ["O", "4a", 0.394, 0.0818, 0.2296], ["O", "4a", 0.4144, 0.3728, 0.7023], ["O", "4a", 0.4555, 0.2715, 0.973]], "relaxed_in": "vdW-DF-cx", "starting_structure": "a measured one from the Crystallography Open Database", "before_relaxation": {"space_group": "Cc", "cell": {"a": 16.322, "b": 11.243, "c": 9.919, "beta": 115.97}, "sites": [["K", "4a", 0, 0.0149, 0], ["K", "4a", 0.0161, 0.2396, 0.7638], ["K", "4a", 0.0547, 0.4792, 0.95], ["K", "4a", 0.1553, 0.2254, 0.6055], ["K", "4a", 0.3037, 0.2333, 0.0013], ["K", "4a", 0.3578, 0.2432, 0.4129], ["Si", "4a", 0.1009, 0.27, 0.2184], ["Si", "4a", 0.1951, 0.0246, 0.3571], ["Si", "4a", 0.2157, 0.486, 0.8062], ["Si", "4a", 0.3231, 0.0186, 0.7031], ["Si", "4a", 0.3374, 0.4822, 0.6475], ["Si", "4a", 0.4413, 0.2522, 0.8048], ["O", "4a", 0.0373, 0.2969, 0.3052], ["O", "4a", 0.0428, 0.2431, 0.0485], ["O", "4a", 0.1147, 0.0592, 0.7687], ["O", "4a", 0.1551, 0.384, 0.8209], ["O", "4a", 0.1637, 0.3885, 0.2445], ["O", "4a", 0.1739, 0.1672, 0.3204], ["O", "4a", 0.2318, 0.0157, 0.5409], ["O", "4a", 0.2513, 0.4411, 0.6821], ["O", "4a", 0.2847, 0.0087, 0.8315], ["O", "4a", 0.3049, 0.4824, 0.4651], ["O", "4a", 0.3608, 0.1557, 0.713], ["O", "4a", 0.3781, 0.3965, 0.2247], ["O", "4a", 0.3949, 0.0816, 0.2278], ["O", "4a", 0.411, 0.3718, 0.6987], ["O", "4a", 0.4587, 0.2742, 0.9705]]}}, "values": {"volume_Å3_per_atom": 15.27, "density_g_per_cm3": 2.59, "formation_energy_eV_per_atom": -2.597, "band_gap_eV": 4.57, "least_direct_gap_eV": 4.57, "magnetic_order": "none"}, "measured": ["Measured at 150 K: a = 16.322 Å, b = 11.243 Å, c = 9.919 Å and β = 115.97° (Acta Crystallographica B, 1998; COD 2003026). The relaxed volume is 0.8% larger. In the measured cell, the relaxed fractional coordinates put every atom within 0.10 Å of its measured place."], "notes_on_the_results": {"notes": ["Relaxed K₂Si₂O₅: space group Cc, 54 atoms in the primitive cell, 15.27 Å³ per atom, 2.59 g/cm³", "Neighbours: K1 has 9 O at 2.63 to 3.55 Å, 5 Si at 3.35 to 3.61 Å and 3 K (1 at 3.48, 1 at 3.53 and 1 at 3.55 Å) [1 more O at 3.69 Å]. K2 has 6 O at 2.56 to 2.72 Å [KO₆ octahedron, angles 84 to 100°]. K3 has 6 O at 2.68 to 3.17 Å [4 more O at 3.63 to 3.70 Å]. K4 has 8 O at 2.73 to 3.10 Å [1 more O at 3.41 Å]. K5 has 7 O at 2.71 to 3.23 Å [2 more O at 3.54 to 3.57 Å]. K6 has 9 O at 2.67 to 3.25 Å [1 more O at 3.77 Å]. Si1, Si2, Si3, Si4, Si5 and Si6 have 4 O at 1.57 to 1.68 Å [SiO₄ tetrahedron, angles 100 to 119°]. O1, O6, O9 and O11 have 2 Si at 1.66 to 1.67 Å (135 to 146° apart) and 2 K at 2.83 to 3.10 Å. O2, O4, O12, O13 and O15 have 1 Si at 1.58 Å and 4 K at 2.61 to 2.92 Å. O3 has 1 Si at 1.57 Å and 5 K (3 at 2.56 to 2.73 and 2 at 3.54 to 3.55 Å). O5 has 2 Si at 1.65 Å (160° apart) and 2 K at 2.85 and 3.25 Å. O7 has 2 Si at 1.67 Å (140° apart) and 3 K (1 at 2.88, 1 at 3.12 and 1 at 3.53 Å). O8 has 2 Si at 1.67 and 1.68 Å (129° apart) and 2 K at 2.78 and 3.17 Å. O10 and O14 have 2 Si at 1.66 to 1.67 Å (139 to 140° apart) and 3 K at 2.94 to 3.23 Å. The shortest Si–Si distance is 3.03 Å and K–K 3.20 Å.", "Formation energy: −2.597 eV per atom, from bcc K (space group Im-3m), Si (space group Fd-3m) and O₂ molecules.", "Magnetism: no moments survive from a start with parallel spins.", "Band gap (vdW-DF-cx): 4.57 eV, direct, at Γ."]}, "run_times": {"this_calculation": ["The learned potential PET-MAD, first guess at the structure, which DFT may not use (54 atoms): 21 s on 4 vCPUs (AMD EPYC).", "VASP, vdW-DF-cx single point, 2 runs (54 atoms): 5.2 min (9 k-points, spin-polarised, light settings) and 12 min (24 k-points) on 32 vCPUs.", "The learned potential PET-OMat, finite-difference Hessian to precondition DFT's relaxation (54 atoms): 28 s on 4 vCPUs (AMD EPYC).", "VASP, vdW-DF-cx relaxation (54 atoms, 9 k-points, 5 steps): 14 min on 32 vCPUs (AMD EPYC).", "VASP, vdW-DF-cx single point with band energies (54 atoms, 12 k-points, bands at 58 k-points): 28 min on 32 vCPUs (Intel Xeon).", "Together these used 32 vCPU-hours."]}}